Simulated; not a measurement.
{"material": "amorphous Hf₃₅Ti₃₄Sc₃₁ oxide", "family": "amorphous high-κ oxides", "design": {"base": "Ti", "second": "Hf", "second_percent": 35, "third": "Sc", "third_percent": 31, "fourth": null, "fourth_percent": 0, "nitrogen": 0}, "nominal_atomic_percent": {"Hf": 12.3, "O": 64.85, "Sc": 10.9, "Ti": 11.95}, "method": "One cell of this glass, which learned potentials quenched from the melt and DFT then relaxed. One cell's values scatter about the glass's. Springs kept the hot anions from pairing. So fast a quench leaves more disorder than a real glass has, and the composition may really crystallise or unmix. VASP then calculated the cells in r²SCAN+rVV10 at one k-point, without spin. A cell counts as relaxed if no force is over 0.15 eV/Å. A learned potential proposes how the ions follow a strain or a field, and directions in which it slides are pinned. That can leave one cell's modulus a fifth too high. The moduli are Voigt's averages, an upper bound. Neighbours are counted within 1.32 times the cation's usual distance to its three nearest anions, and their means are over the cations. The mean bond length averages each kind of bond's median. The formation energy is from the elements' crystals and molecules, whose runs had their own cutoff and k-meshes, with no correction. The electrons' responses are plain r²SCAN's. The spectrum is of independent electrons on a finer mesh, with the empty bands raised by HSE06's shift. Tauc's line is fitted where α is 30,000 to 200,000 per cm, and no gap is given where it ends well below the cells' lowest transitions. The index is at 633 nm, from ε∞ in a finite field, with that spectrum's dispersion.", "check_against_measurements": {"summary": "Against measurements on dense films and bulk glasses of oxides and oxynitrides, this method's mean error, and its root-mean-square error in a change, were: density 1% low and 5% (45 cases); Young's modulus 18% low and 21% (29 cases); index 1% high and 3% (34 cases); dielectric constant κ 3% low and 37% (76 cases); Tauc gap 13% low and 23% (31 cases, and 1 with no value). Over amorphous materials of all sorts, they were 1% high and 2% for 50 bond lengths, and 1% high and 13% for 53 coordination numbers. No formation energy or thermal conductivity was compared.", "properties": {"density": {"bar": "met", "least_change_taken_as_resolved": "12%"}, "Young's modulus": {"bar": "missed, with an error in a change of 21% (23% among films), against a bar of 11% and 64% for predicting no change", "least_change_taken_as_resolved": "26%"}, "refractive index": {"bar": "missed, with an error in a change of 4.1% among films, against a bar of 3.5% and 19% for predicting no change", "least_change_taken_as_resolved": "7%"}, "dielectric constant κ": {"bar": "missed, with an error in a change of 37% (45% among films), against a bar of 15% and 90% for predicting no change", "least_change_taken_as_resolved": "57%"}, "Tauc gap": {"bar": "missed, with an error in a change of 23%, against a bar of 9% and 39% for predicting no change", "least_change_taken_as_resolved": "26%"}, "mean bond length": {"bar": "missed, with an error in a change of 2.7% among films, against a bar of 2% and 22% for predicting no change", "least_change_taken_as_resolved": "4%"}, "mean coordination number": {"bar": "missed, with an error in a change of 13% (15% among films), against a bar of 10% and 69% for predicting no change", "least_change_taken_as_resolved": "17%"}}}, "atoms_in_the_cell": {"Hf": 12, "O": 63, "Sc": 10, "Ti": 12}, "density_g_per_cm3": 6.024, "youngs_modulus_gpa": 141.871, "mean_coordination": 6.059, "mean_bond_length_angstrom": 2.052, "formation_energy_ev_per_atom": -3.614, "bulk_modulus_gpa": 128.007, "shear_modulus_gpa": 53.932, "failures": [], "structure_from_the_learned_potential": {"cubic_cell_side_angstrom": 10.506, "positions_angstrom": {"Hf": [[9.688, 2.193, 1.789], [1.103, 9.335, 6.817], [8.888, 3.729, 9.498], [8.674, 0.903, 7.44], [7.049, 4.176, 3.299], [0.809, 9.508, 3.608], [2.801, 1.836, 1.212], [3.47, 6.44, 3.199], [3.884, 9.557, 2.421], [0.926, 0.883, 9.341], [6.829, 8.882, 9.391], [9.221, 6.324, 1.0]], "O": [[2.413, 4.032, 7.258], [10.436, 7.948, 0.47], [7.823, 7.888, 0.647], [4.555, 5.197, 9.554], [4.804, 7.986, 3.484], [9.636, 8.674, 2.898], [3.268, 2.37, 5.012], [2.181, 4.908, 3.726], [8.341, 7.418, 6.243], [10.46, 0.575, 0.638], [4.195, 2.815, 8.456], [8.775, 4.56, 7.528], [7.786, 10.352, 10.285], [5.964, 5.501, 6.924], [8.9, 10.176, 5.516], [0.16, 7.553, 7.731], [3.648, 3.601, 0.727], [4.855, 6.322, 1.542], [1.588, 2.681, 10.063], [10.184, 0.949, 3.508], [7.381, 7.776, 4.119], [2.323, 8.194, 3.033], [1.519, 9.139, 9.077], [2.148, 0.321, 2.587], [3.202, 6.746, 5.261], [7.249, 2.122, 8.241], [9.882, 2.184, 8.633], [4.898, 1.306, 6.641], [2.32, 5.898, 1.418], [8.258, 2.513, 0.439], [8.887, 3.214, 3.402], [10.244, 10.311, 7.95], [10.348, 5.766, 5.894], [5.75, 9.399, 1.432], [0.488, 8.237, 5.18], [2.151, 0.996, 7.628], [7.944, 5.277, 4.851], [3.11, 8.88, 7.044], [10.048, 4.288, 0.88], [2.848, 0.461, 10.312], [0.688, 3.353, 5.314], [6.057, 3.462, 1.775], [7.647, 5.785, 2.114], [2.22, 6.265, 9.419], [5.104, 7.596, 9.347], [7.557, 7.097, 8.576], [10.335, 6.016, 2.766], [7.395, 9.748, 7.547], [5.308, 10.251, 8.982], [3.934, 10.002, 4.511], [5.576, 1.959, 10.278], [9.736, 5.898, 9.486], [5.704, 8.063, 6.102], [6.615, 2.382, 4.2], [3.353, 8.416, 0.542], [5.497, 5.466, 4.071], [6.985, 4.636, 9.717], [6.654, 10.44, 4.608], [1.318, 0.105, 5.279], [1.239, 2.835, 2.296], [4.547, 1.087, 2.279], [8.669, 2.076, 5.848], [8.117, 0.688, 2.333]], "Sc": [[6.457, 7.56, 2.257], [9.13, 9.568, 1.115], [1.401, 1.881, 4.258], [4.97, 1.271, 4.562], [6.474, 0.85, 1.176], [9.344, 3.936, 5.587], [1.735, 5.092, 5.705], [3.543, 9.363, 9.197], [2.743, 4.125, 9.26], [9.433, 7.106, 4.415]], "Ti": [[6.094, 5.939, 8.641], [6.484, 6.35, 5.343], [5.433, 3.72, 0.169], [8.212, 1.098, 4.259], [4.026, 8.418, 5.494], [9.199, 6.364, 7.531], [7.396, 9.127, 5.694], [1.105, 4.813, 2.203], [5.573, 1.512, 8.384], [3.203, 2.278, 6.892], [3.765, 6.702, 0.122], [0.81, 7.452, 9.45]]}}, "structure_relaxed_by_dft": {"cubic_cell_side_angstrom": 10.479, "positions_angstrom": {"Hf": [[9.666, 2.187, 1.782], [1.099, 9.32, 6.796], [8.847, 3.717, 9.47], [8.645, 0.89, 7.45], [7.026, 4.161, 3.3], [0.818, 9.488, 3.598], [2.804, 1.832, 1.209], [3.476, 6.415, 3.179], [3.881, 9.53, 2.367], [0.925, 0.862, 9.327], [6.804, 8.861, 9.412], [9.199, 6.3, 0.998]], "O": [[2.376, 4.003, 7.238], [10.402, 7.924, 0.469], [7.812, 7.873, 0.645], [4.525, 5.187, 9.506], [4.801, 7.969, 3.432], [9.613, 8.634, 2.898], [3.261, 2.367, 4.994], [2.186, 4.89, 3.708], [8.302, 7.401, 6.231], [10.441, 0.564, 0.655], [4.162, 2.8, 8.412], [8.729, 4.543, 7.509], [7.798, 10.353, 10.233], [5.944, 5.495, 6.901], [8.896, 10.123, 5.5], [0.142, 7.553, 7.721], [3.623, 3.622, 0.738], [4.848, 6.262, 1.519], [1.594, 2.657, 10.046], [10.159, 0.937, 3.498], [7.361, 7.747, 4.101], [2.33, 8.176, 3.026], [1.518, 9.13, 9.067], [2.156, 0.331, 2.584], [3.205, 6.715, 5.238], [7.231, 2.146, 8.221], [9.856, 2.168, 8.635], [4.879, 1.274, 6.621], [2.304, 5.906, 1.417], [8.211, 2.496, 0.445], [8.866, 3.202, 3.399], [10.212, 10.271, 7.943], [10.313, 5.757, 5.9], [5.759, 9.381, 1.366], [0.517, 8.207, 5.163], [2.143, 0.958, 7.61], [7.919, 5.267, 4.837], [3.095, 8.846, 7.032], [10.012, 4.262, 0.865], [2.862, 0.446, 10.293], [0.687, 3.367, 5.277], [6.043, 3.373, 1.797], [7.61, 5.749, 2.083], [2.204, 6.246, 9.385], [5.087, 7.576, 9.318], [7.537, 7.096, 8.566], [10.292, 5.976, 2.768], [7.358, 9.723, 7.533], [5.296, 10.242, 8.984], [3.927, 9.974, 4.476], [5.539, 2.003, 10.235], [9.693, 5.863, 9.458], [5.671, 8.053, 6.062], [6.612, 2.39, 4.241], [3.354, 8.386, 0.541], [5.475, 5.455, 4.039], [6.953, 4.649, 9.718], [6.653, 10.415, 4.588], [1.329, 0.112, 5.263], [1.237, 2.825, 2.288], [4.557, 1.084, 2.268], [8.693, 2.048, 5.849], [8.099, 0.692, 2.328]], "Sc": [[6.443, 7.534, 2.24], [9.092, 9.55, 1.131], [1.398, 1.884, 4.24], [4.964, 1.267, 4.541], [6.472, 0.912, 1.155], [9.312, 3.923, 5.573], [1.736, 5.094, 5.699], [3.549, 9.33, 9.161], [2.715, 4.109, 9.217], [9.417, 7.09, 4.407]], "Ti": [[6.072, 5.938, 8.615], [6.455, 6.344, 5.32], [5.412, 3.751, 0.204], [8.203, 1.091, 4.256], [3.996, 8.41, 5.466], [9.166, 6.351, 7.527], [7.383, 9.1, 5.696], [1.11, 4.79, 2.201], [5.557, 1.518, 8.358], [3.188, 2.246, 6.87], [3.745, 6.664, 0.116], [0.813, 7.452, 9.43]]}}, "run_times": ["melt and quench on the learned potential PET-MAD-S 1.6 (with VASP's single points, to correct its pressure), 6 runs (97 to 102 atoms): 6,705 to 11,415 s each on 4 vCPUs (AMD EPYC).", "r²SCAN+rVV10 relaxation in VASP, 6 runs (97 to 102 atoms): 357 to 2,553 s each on 16 vCPUs (AMD EPYC, Intel Xeon).", "r²SCAN response to a field in VASP, 4 runs (97 to 102 atoms): 2,453 to 3,285 s each on 16 vCPUs (AMD EPYC, Intel Xeon).", "r²SCAN+rVV10 force constants in VASP, 4 runs (97 to 102 atoms): 913 to 1,153 s each on 16 vCPUs (AMD EPYC).", "r²SCAN+rVV10 elastic constants in VASP, 6 runs (97 to 102 atoms): 990 to 2,849 s each on 16 vCPUs (AMD EPYC, Intel Xeon).", "HSE06 levels in VASP, 4 runs (97 to 102 atoms): 291 to 411 s each on 16 vCPUs (AMD EPYC).", "r²SCAN optical spectrum in VASP, 4 runs (97 to 102 atoms): 854 to 1,921 s each on 16 vCPUs (AMD EPYC, Intel Xeon)."]}